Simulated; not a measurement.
{"property": "hyperfine couplings of a paramagnetic defect, as ESR and ENDOR would see them", "host": "wurtzite GaN", "formula": "GaN", "defect": "B on a site of Ga next to Fe on a site of Ga", "symbol": "B_Ga–Fe_Ga", "charge": 1, "spin_S": "3", "method": "Every coupling is calculated by DFT, and not measured, in the plane-wave PAW program VASP 6.6.1 (a patched build), with the tensors as in Szász, Hornos, Marsman and Gali (Phys. Rev. B 88, 075202). Each is under its method's name: the screened hybrid HSE06; DD-PBE0, an unscreened hybrid with a share of 1/ε∞ = 0.184 of exact exchange (with ε∞ from r²SCAN in our DFT code); the meta-GGA r²SCAN; or the GGA PBEsol. With less exact exchange a trapped carrier tends to spread further. The cell has 156 sites, on r²SCAN's lattice from our DFT code, with the Γ point alone, a cutoff of 405 eV and the PAW files B, Fe_pv, Ga_d_GW and N. The starting structure and the spin came from an earlier search over sites, shapes and spins, in r²SCAN and HSE06 in our DFT code. HSE06 relaxed it at that spin, aiming at forces under 0.05 eV/Å. Each method was then made self-consistent at that one structure and spin, from HSE06's orbitals. To show the one k-point's error, which is probably smaller in the hybrids, PBEsol was also run on a 2×2×2 Monkhorst–Pack mesh. The contact term includes VASP's perturbative term for the core's polarisation at B, Fe and N, which VASP finds with a GGA's potential in every method. It leaves out the frozen core's polarisation at Ga. No zero-field splitting is given, since this method can't give one for spins on heavier atoms or on separate anions. The calculation is scalar-relativistic, with no spin–orbit coupling, and so has no g shift and no orbital term. It has no vibrations either. Nuclear spins, moments and abundances are from EasySpin's table, after Stone (IAEA INDC(NDS)-0658 and 0650).", "lab_check": "For transition-metal guests' own nuclei, the method missed its check against 28 measured couplings: HSE06's median error in a coupling's size was 39%, with 8 within 30%. DD-PBE0's was 39%, r²SCAN's 51% and PBEsol's 48%. Even the 16 d³ and d⁵ ions of V to Fe, which have little orbital moment, were all too small in size in HSE06, by 30 to 57%. The 5 d⁷ and d⁸ ions of Co, Ni and Cu, whose orbital term is left out, were all too large, by 15 to 216%. For nuclei other than transition-metal guests' own, the method passed its check against 73 measured couplings of 45 centres: HSE06's median error in a coupling's size was 7%, with 65 within 30%. DD-PBE0's was 7%, r²SCAN's 10% and PBEsol's 19%. HSE06's median error in 16 measured quadrupole couplings' sizes was 8%, and 58 of 71 centres had the point group of their source's model. Signs weren't checked, and many of the measured values were read from abstracts or from others' tables. Another 8 measured centres have no finished calculation.", "known_error": "In tests in HSE06 on a few centres, the largest coupling of the atom with the most spin changed by up to 7% in a cell twice as large (5 centres, in SiC, AlN, Si₃N₄ and HfO₂), by up to 3% with a higher cutoff and finer grids (9 centres), and by under 1% when relaxed further (10). In the first two of those tests, weaker couplings changed by up to 11% and 6%. All of those were at the Γ point. For five more centres in smaller cells of InGaZnO₄, In₂O₃ and ZnO, three of them at a mean-value point, the higher cutoff and finer grids changed none by over 4%. In narrower gaps the spin reaches further, and the errors are larger: for Se⁺ in Si, in PBEsol, 512 sites on a mesh changed the nearest Si's coupling by about 20%, and a weaker one by over a factor of two. Each PAW file was tested on a few small radicals or free ions, against all-electron X2C in PySCF in the same functional, with the coupling's operator by our own code. Each isotope below has VASP's error in a for the worst test with s-like spin, and for the worst with pure p or d spin, whose a comes from polarisation alone, where there was such a test. Those errors are percentages of the all-electron HSE06 value, and a positive one lies on the side away from zero. With p or d spin, much of r²SCAN's and PBEsol's difference from HSE06 in a is this error in the core's treatment, so b and the atoms' spins compare the functionals more fairly. The field gradients weren't tested in that way. Quadrupole couplings of B, Zn, Ga, Ge and In may be somewhat off. Searching 61 defects again, with three times the random moves, found a lower state at 7 of their 183 stable charges (4%).", "definitions": "Couplings are for H = S·A·I, with the state's whole spin S, and include the sign of the isotope's magnetic moment. The isotropic part a is the contact term. The axial part b is half of the dipolar principal value of largest size, so an axial tensor has a + 2b along its axis and a − b across it. At g = 2, 28.0 MHz splits a line by 1 mT. Vzz is the electric field gradient's principal value of largest size, and η is |Vxx − Vyy|/|Vzz|. In the methods other than HSE06, b and Vzz are from the principal values whose axes lie nearest to HSE06's. An atom's spin is the net spin, in electrons, of all the space that is nearer to it than to any other atom, so a vacancy's is shared among its neighbours. The parts by angular momentum are those within its PAW sphere, which misses much of a diffuse orbital and can take in some of a neighbour's. Places are in Å from the defect's middle. They and the axes are in the Cartesian frame of the primitive cell below. A small v is a vacancy.", "notes": ["The search's lowest state has opposed spins, whose couplings one determinant can't give, so the state with those spins parallel is given by our choice.", "Another state, with Sz = 2, was relaxed too, and in HSE06 lies 0.12 eV below this one, so this isn't HSE06's ground state. That one has opposed spins, and so is a mixture of spin states, whose own energies usually lie further apart.", "In PBEsol on the mesh a level is partly filled, or a filled one lies above an empty one, so there the state isn't a gapped ground state at this spin.", "Spin lies in the d shell of Fe. Except in high-spin d⁵ and octahedral d³, the missing orbital term can change its couplings by up to a factor of three, or even their sign."], "structure_in_HSE06": {"in_words": "One B lies 0.52 Å from a 4-fold site of Ga, with 3 N at 1.52 to 1.53 Å. One Fe lies on a 4-fold site of Ga, with 4 N at 1.94 to 2.06 Å. Those two atoms are 3.16 Å apart.", "atoms_as_element_x_y_z_spin": ["B -0.78 -1.35 -0.25 0.01", "Fe 0.78 1.35 0.25 4.15", "N -0.79 0.17 -0.36 0.14", "N -2.10 -2.11 -0.35 0.02", "N 0.55 -2.10 -0.35 0.01", "N 2.42 0.51 -0.38 0.19", "N 0.82 1.43 2.22 0.17", "N 0.81 3.23 -0.37 0.16", "N -0.76 -1.33 2.51 0.82"]}, "spin_on_all_atoms_by_element": {"HSE06": {"B": 0.01, "Fe": 4.15, "Ga": 0.08, "N": 1.76}, "DD-PBE0": {"B": 0.01, "Fe": 4.08, "Ga": 0.1, "N": 1.81}, "r²SCAN": {"B": 0.01, "Fe": 4.0, "Ga": 0.09, "N": 1.89}, "PBEsol": {"B": 0.02, "Fe": 3.84, "Ga": 0.16, "N": 1.98}, "PBEsol on the mesh": {"B": 0.02, "Fe": 3.84, "Ga": 0.17, "N": 1.96}}, "isotopes": {"⁵⁷Fe": {"I": "1/2", "γ/2π_MHz/T": 1.379, "natural_abundance_percent": 2.119, "tests_on_radicals": {"with pure d spin": {"all_electron_a_in_HSE06_MHz": -40.0, "VASP's_error_percent": {"HSE06": -3, "r²SCAN": 23, "PBEsol": 2}}}}, "¹¹B": {"I": "3/2", "γ/2π_MHz/T": 13.663, "Q_barn": 0.04059, "natural_abundance_percent": 80.1, "tests_on_radicals": {"with s-like spin": {"all_electron_a_in_HSE06_MHz": 375, "VASP's_error_percent": {"HSE06": 1, "r²SCAN": 2, "PBEsol": 4}}, "with pure p spin": {"all_electron_a_in_HSE06_MHz": -22.0, "VASP's_error_percent": {"HSE06": 99, "r²SCAN": -81, "PBEsol": 5}}, "VASP's_error_in_b_in_HSE06_percent": 2}}, "¹⁴N": {"I": "1", "γ/2π_MHz/T": 3.078, "Q_barn": 0.02044, "natural_abundance_percent": 99.632, "tests_on_radicals": {"with s-like spin": {"all_electron_a_in_HSE06_MHz": 127, "VASP's_error_percent": {"HSE06": 2, "r²SCAN": 13, "PBEsol": 5}}, "with pure p spin": {"all_electron_a_in_HSE06_MHz": 26.2, "VASP's_error_percent": {"HSE06": 6, "r²SCAN": 67, "PBEsol": 22}}, "VASP's_error_in_b_in_HSE06_percent": 3}}, "⁶⁹Ga": {"I": "3/2", "γ/2π_MHz/T": 10.248, "Q_barn": 0.171, "natural_abundance_percent": 60.108, "tests_on_radicals": {"with s-like spin": {"all_electron_a_in_HSE06_MHz": 1783, "VASP's_error_percent": {"HSE06": -1, "r²SCAN": -3, "PBEsol": 0}}, "with pure p spin": {"all_electron_a_in_HSE06_MHz": -310, "VASP's_error_percent": {"HSE06": 22, "r²SCAN": 31, "PBEsol": 5}}, "VASP's_error_in_b_in_HSE06_percent": -2}}}, "about_the_shells": "No symmetry was imposed on the runs. The approximate point group has those of the crystal's operations that keep the nearby atoms within 0.07 Å (0.2 Å in a flexible network, if its bonds match), and the main spins and their couplings within 15%, in HSE06 or on a mesh if one was run. Spins and tensors are averaged over it, since the supercell and its k-point often have less symmetry than the defect. Where they split like nuclei by more than that, the group found is too low. A shell is the nuclei of one element that lie about as far from the defect's middle and whose principal values match within about 5% of the largest, by symmetry or by chance. Its values are their mean, and its place, neighbours and axis are those of one of them. Only the defect's own atoms, those with the most spin and the most strongly coupled are given, and none that lies nearly as close to the defect's image in the next cell. The values are for one frozen structure, whose spin can be gathered on fewer atoms than ESR finds. A real centre that hops or tunnels between like distortions shows their average, and one on another of the host's sites may differ.", "approximate_point_group": "C1", "shells": [{"nucleus": "⁵⁷Fe", "count": 1, "role": "the defect's own and the one with the most spin in HSE06", "place_Å": "0.78 1.35 0.25", "neighbours": "4 N at 1.94 to 2.06 Å", "spin_on_each_atom": {"HSE06": 4.147, "DD-PBE0": 4.08, "r²SCAN": 4.005, "PBEsol": 3.844, "PBEsol on the mesh": 3.844}, "spin_in_its_sphere_in_HSE06": {"s": 0.018, "p": 0.088, "d": 3.945}, "isotropic_a_MHz": {"HSE06": -12.8, "DD-PBE0": -12.1, "r²SCAN": -9.0, "PBEsol": -9.28, "PBEsol on the mesh": -9.27}, "core's_part_of_a_in_HSE06_MHz": -22.9, "axial_b_MHz": {"HSE06": -0.15, "DD-PBE0": -0.15, "r²SCAN": -0.17, "PBEsol": -0.17, "PBEsol on the mesh": -0.17}, "principal_values_in_HSE06_MHz": [-13.1, -12.7, -12.6], "axis_of_b_in_HSE06": "0.58 0.79 0.20"}, {"nucleus": "¹¹B", "count": 1, "role": "the defect's own", "place_Å": "-0.78 -1.35 -0.25", "from_the_nearest_atom_with_the_most_spin_Å": 3.16, "neighbours": "3 N at 1.52 to 1.53 Å", "spin_on_each_atom": {"HSE06": 0.013, "DD-PBE0": 0.013, "r²SCAN": 0.011, "PBEsol": 0.017, "PBEsol on the mesh": 0.019}, "spin_in_its_sphere_in_HSE06": {"s": 0.001, "p": 0.001}, "isotropic_a_MHz": {"HSE06": 1.14, "DD-PBE0": 1.28, "r²SCAN": 1.26, "PBEsol": 1.7, "PBEsol on the mesh": 1.9}, "core's_part_of_a_in_HSE06_MHz": 0.03, "axial_b_MHz": {"HSE06": 0.61, "DD-PBE0": 0.61, "r²SCAN": 0.62, "PBEsol": 0.61, "PBEsol on the mesh": 0.6}, "principal_values_in_HSE06_MHz": [2.35, 0.72, 0.33], "axis_of_b_in_HSE06": "0.38 0.91 0.13", "quadrupole_coupling_eQVzz/h_MHz": {"HSE06": 3.7, "DD-PBE0": 3.65, "r²SCAN": 3.66, "PBEsol": 3.39, "PBEsol on the mesh": 3.4}, "η_in_HSE06": 0.03}, {"nucleus": "¹⁴N", "count": 1, "place_Å": "-0.76 -1.33 2.51", "from_the_nearest_atom_with_the_most_spin_Å": 3.83, "neighbours": "3 Ga at 1.93 Å", "spin_on_each_atom": {"HSE06": 0.822, "DD-PBE0": 0.797, "r²SCAN": 0.778, "PBEsol": 0.621, "PBEsol on the mesh": 0.658}, "spin_in_its_sphere_in_HSE06": {"s": 0.022, "p": 0.527}, "isotropic_a_MHz": {"HSE06": 5.26, "DD-PBE0": 4.81, "r²SCAN": 9.22, "PBEsol": 3.4, "PBEsol on the mesh": 3.55}, "core's_part_of_a_in_HSE06_MHz": -6.38, "axial_b_MHz": {"HSE06": 6.28, "DD-PBE0": 6.14, "r²SCAN": 6.05, "PBEsol": 4.72, "PBEsol on the mesh": 5.0}, "principal_values_in_HSE06_MHz": [17.8, -1.1, -0.94], "axis_of_b_in_HSE06": "0.00 -0.01 1.00", "quadrupole_coupling_eQVzz/h_MHz": {"HSE06": 4.55, "DD-PBE0": 4.38, "r²SCAN": 4.14, "PBEsol": 2.89, "PBEsol on the mesh": 3.21}, "η_in_HSE06": 0.01}, {"nucleus": "⁶⁹Ga", "count": 1, "place_Å": "0.87 -2.28 2.90", "from_the_nearest_atom_with_the_most_spin_Å": 4.49, "neighbours": "4 N at 1.93 to 1.94 Å", "spin_on_each_atom": {"HSE06": -0.005, "DD-PBE0": -0.004, "r²SCAN": -0.006, "PBEsol": -0.001, "PBEsol on the mesh": -0.001}, "spin_in_its_sphere_in_HSE06": {"s": -0.006, "p": -0.011, "d": 0.009}, "isotropic_a_MHz": {"HSE06": -16.5, "DD-PBE0": -15.9, "r²SCAN": -16.9, "PBEsol": -13.3, "PBEsol on the mesh": -13.6}, "axial_b_MHz": {"HSE06": 0.17, "DD-PBE0": 0.21, "r²SCAN": 0.25, "PBEsol": 0.41, "PBEsol on the mesh": 0.4}, "principal_values_in_HSE06_MHz": [-16.8, -16.6, -16.2], "axis_of_b_in_HSE06": "0.04 -0.56 0.83", "quadrupole_coupling_eQVzz/h_MHz": {"HSE06": 12.5, "DD-PBE0": 12.3, "r²SCAN": 11.9, "PBEsol": 10.9, "PBEsol on the mesh": 11.2}, "η_in_HSE06": 0.07}, {"nucleus": "⁶⁹Ga", "count": 1, "place_Å": "-2.40 -2.28 2.89", "from_the_nearest_atom_with_the_most_spin_Å": 5.5, "neighbours": "4 N at 1.93 to 1.95 Å", "spin_on_each_atom": {"HSE06": -0.005, "DD-PBE0": -0.004, "r²SCAN": -0.006, "PBEsol": -0.001, "PBEsol on the mesh": -0.001}, "spin_in_its_sphere_in_HSE06": {"s": -0.006, "p": -0.011, "d": 0.009}, "isotropic_a_MHz": {"HSE06": -16.3, "DD-PBE0": -15.7, "r²SCAN": -16.7, "PBEsol": -13.0, "PBEsol on the mesh": -13.6}, "axial_b_MHz": {"HSE06": -0.15, "DD-PBE0": -0.18, "r²SCAN": -0.13, "PBEsol": -0.29, "PBEsol on the mesh": -0.3}, "principal_values_in_HSE06_MHz": [-16.5, -16.2, -16.1], "axis_of_b_in_HSE06": "-0.61 0.79 0.09", "quadrupole_coupling_eQVzz/h_MHz": {"HSE06": 12.9, "DD-PBE0": 12.7, "r²SCAN": 12.2, "PBEsol": 11.2, "PBEsol on the mesh": 11.6}, "η_in_HSE06": 0.05}, {"nucleus": "⁶⁹Ga", "count": 1, "place_Å": "-0.76 0.56 2.90", "from_the_nearest_atom_with_the_most_spin_Å": 3.16, "neighbours": "4 N at 1.93 to 1.95 Å", "spin_on_each_atom": {"HSE06": 0.005, "DD-PBE0": 0.006, "r²SCAN": 0.005, "PBEsol": 0.013, "PBEsol on the mesh": 0.013}, "spin_in_its_sphere_in_HSE06": {"s": -0.004, "p": -0.005, "d": 0.012}, "isotropic_a_MHz": {"HSE06": -11.2, "DD-PBE0": -9.94, "r²SCAN": -10.5, "PBEsol": -4.92, "PBEsol on the mesh": -4.8}, "axial_b_MHz": {"HSE06": 0.89, "DD-PBE0": 0.91, "r²SCAN": 0.95, "PBEsol": 1.02, "PBEsol on the mesh": 1.02}, "principal_values_in_HSE06_MHz": [-12.5, -11.6, -9.39], "axis_of_b_in_HSE06": "0.75 0.48 -0.45", "quadrupole_coupling_eQVzz/h_MHz": {"HSE06": 11.5, "DD-PBE0": 11.2, "r²SCAN": 10.7, "PBEsol": 9.39, "PBEsol on the mesh": 9.75}, "η_in_HSE06": 0.29}, {"nucleus": "⁶⁹Ga", "count": 1, "place_Å": "-0.77 4.18 0.27", "from_the_nearest_atom_with_the_most_spin_Å": 3.23, "neighbours": "4 N at 1.95 to 1.96 Å", "spin_on_each_atom": {"HSE06": 0.01, "DD-PBE0": 0.011, "r²SCAN": 0.011, "PBEsol": 0.015, "PBEsol on the mesh": 0.015}, "spin_in_its_sphere_in_HSE06": {"s": 0.002, "p": 0.005, "d": 0.004}, "isotropic_a_MHz": {"HSE06": 5.59, "DD-PBE0": 6.13, "r²SCAN": 6.41, "PBEsol": 8.56, "PBEsol on the mesh": 9.7}, "axial_b_MHz": {"HSE06": 0.84, "DD-PBE0": 0.9, "r²SCAN": 0.91, "PBEsol": 1.07, "PBEsol on the mesh": 1.05}, "principal_values_in_HSE06_MHz": [7.28, 5.1, 4.4], "axis_of_b_in_HSE06": "0.78 -0.55 -0.31", "quadrupole_coupling_eQVzz/h_MHz": {"HSE06": -2.73, "DD-PBE0": -2.73, "r²SCAN": -2.62, "PBEsol": -2.68, "PBEsol on the mesh": -2.79}, "η_in_HSE06": 0.23}, {"nucleus": "⁶⁹Ga", "count": 1, "place_Å": "2.42 0.51 -2.34", "from_the_nearest_atom_with_the_most_spin_Å": 3.18, "neighbours": "4 N at 1.94 to 1.96 Å", "spin_on_each_atom": {"HSE06": 0.009, "DD-PBE0": 0.01, "r²SCAN": 0.011, "PBEsol": 0.014, "PBEsol on the mesh": 0.014}, "spin_in_its_sphere_in_HSE06": {"s": 0.002, "p": 0.005, "d": 0.004}, "isotropic_a_MHz": {"HSE06": 5.16, "DD-PBE0": 5.68, "r²SCAN": 5.95, "PBEsol": 8.19, "PBEsol on the mesh": 8.63}, "axial_b_MHz": {"HSE06": 0.93, "DD-PBE0": 0.99, "r²SCAN": 1.0, "PBEsol": 1.19, "PBEsol on the mesh": 1.19}, "principal_values_in_HSE06_MHz": [7.02, 4.53, 3.94], "axis_of_b_in_HSE06": "-0.11 0.06 0.99", "quadrupole_coupling_eQVzz/h_MHz": {"HSE06": 5.65, "DD-PBE0": 5.74, "r²SCAN": 5.77, "PBEsol": 5.91, "PBEsol on the mesh": 6.02}, "η_in_HSE06": 0.7}], "agreement_between_methods": {"about": "Each is against HSE06. The overlap is 1 − Σ|s − s′|/Σ(|s| + |s′|) over all atoms, and is 1 where their spins are the same. The counts and the mean are over the shells above that have a principal value of 5 MHz or more in HSE06, and the mean is of the changes' sizes, in the principal value whose axis lies nearest to that of HSE06's largest.", "DD-PBE0": {"overlap_of_the_atoms'_spins": 0.98, "shells_with_the_same_sign_of_a": "7 of 7", "same_strongest_shell": true, "mean_change_in_the_largest_principal_value_percent": 6}, "r²SCAN": {"overlap_of_the_atoms'_spins": 0.97, "shells_with_the_same_sign_of_a": "7 of 7", "same_strongest_shell": true, "mean_change_in_the_largest_principal_value_percent": 12}, "PBEsol": {"overlap_of_the_atoms'_spins": 0.92, "shells_with_the_same_sign_of_a": "7 of 7", "same_strongest_shell": false, "mean_change_in_the_largest_principal_value_percent": 33}}, "host_crystal": {"space_group": "P6_3mc", "primitive_cell_Å": ["3.1839 0.0000 0.0000", "-1.5920 2.7574 0.0000", "0.0000 0.0000 5.1846"], "supercell_matrix": [[3, -1, 1], [-2, -3, 2], [1, -2, -2]], "nearest_image_Å": 12.6}, "run_times": ["a rough start in PBEsol or PBEsol+U, an HSE06 relaxation, and the couplings in HSE06 and then in the three other methods, and in PBEsol on a mesh, in VASP (156 atoms): 5,848 s on 32 vCPUs (AMD EPYC).", "a rough start in PBEsol or PBEsol+U and an HSE06 relaxation of the other state, in VASP (156 atoms): 3,553 s on 32 vCPUs (AMD EPYC)."]}